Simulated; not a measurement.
{"formula": "NbCuZnGa", "space_group": "Pmmm", "property": "orbital make-up of the electronic states", "method": {"name": "r²SCAN, with Löwdin's projections of the states", "program": "our DFT code", "known_error": "In our tests on 61 crystals, our DFT code and VASP agreed within 0.05 eV on a centre and 1 point on a share nine times in ten, but another choice of orbitals often changes a share by 10 to 60% of itself, and typically moves a centre by 0.1 eV, or by 0.3 for an early metal's d and 0.7 for a metal's p."}, "notes": ["Our DFT code projects the states on free atoms' orbitals, made orthogonal by Löwdin's method, and our own script averages over energy, so counts and shares are approximate.", "A shell's centre is the mean energy of the middle 80% of its filled states, over all its element's atoms, and its marks are the means around their 10% and 90% points. Its count includes its share of the bonds, so a formally empty shell has one too.", "In our tests against measurement (in arXiv:1505.05245 and arXiv:2007.11150), r²SCAN put the d states of Zn and Cd 1.6 to 3.2 eV too high.", "Energies are from the Fermi level, and states are counted down to −12 eV, or −17 for Nb 4d, Zn 3d, Ga 4s and Ga 4p. A shell may have gaps between its marks, so its centre is a mean and needn't be a level. Weight in a distant band can pull a mark far out, and the centre too.", "Densities of states are of both spins, and are converged to about 5%, except beside narrow peaks and in dips. Those at the Fermi level are averaged over about 0.1 eV, so beside a steep edge they take in its tail.", "The rest of the states lies in shells that aren't named, such as most elements' outer s, or in no orbital, as between the atoms. Most metals' empty p shells aren't projected on, so their neighbours' counts and shares take in part of that weight."], "values": {"filled_shells": {"Nb 4d": {"electrons_per_atom": 4.8, "centre_eV": -2.06, "lower_mark_eV": -5.7, "upper_mark_eV": -0.4}, "Cu 3d": {"electrons_per_atom": 9.7, "centre_eV": -2.93, "lower_mark_eV": -3.9, "upper_mark_eV": -1.7}, "Zn 3d": {"electrons_per_atom": 9.9, "centre_eV": -7.28, "lower_mark_eV": -7.5, "upper_mark_eV": -6.9}, "Ga 4s": {"electrons_per_atom": 1.2, "centre_eV": -6.84, "lower_mark_eV": -9.0, "upper_mark_eV": -2.7}, "Ga 4p": {"electrons_per_atom": 2.6, "centre_eV": -3.33, "lower_mark_eV": -6.9, "upper_mark_eV": -1.0}}, "states_at_the_fermi_level_per_eV_per_atom": 0.37, "mean_states_per_eV_per_atom_in_ranges_from_the_fermi_level": {"−1.5 to 0 eV": 0.68, "−0.3 to 0 eV": 0.39, "0 to 0.3 eV": 0.31, "0 to 1.5 eV": 0.26}, "shares_at_the_fermi_level_percent": {"Nb 4d": 72, "Cu 3d": 10, "Ga 4p": 8, "Zn 3d": 1, "the rest": 9}, "states_at_the_fermi_level_per_eV_per_atom_of_its_element": {"Nb 4d": 1.06, "Cu 3d": 0.14, "Zn 3d": 0.015, "Ga 4s": 0.002, "Ga 4p": 0.11}}, "structure": {"cell": {"a": 3.784, "b": 3.839, "c": 3.999}, "sites": [["Nb", "1a", 0, 0, 0], ["Cu", "1g", 0, 0.5, 0.5], ["Zn", "1d", 0.5, 0, 0.5], ["Ga", "1f", 0.5, 0.5, 0]], "relaxed_in": "r²SCAN", "starting_structure": "a calculated one from the Alexandria database"}, "ground_state": {"method": "r²SCAN", "program": "our DFT code", "energy_above_hull_meV_per_atom": 53, "magnetic_order": "none"}, "notes_on_the_results": {"notes": ["Within 1.5 eV of the Fermi level the density of states, per eV and atom and averaged over about 0.1 eV, is highest (0.98) at −1.45 eV. It stays above half of that from −2.28 to −0.33 eV, which reaches beyond those 1.5 eV. Within 1.5 eV of the Fermi level it is lowest (0.19) at +1.05 eV."]}, "run_times": {"this_property": ["Our DFT code, r²SCAN single point with density of states (4 atoms, 9×9×9 k-mesh, 17×17×17 k-mesh for the density of states): 30 s on 4 vCPUs (AMD EPYC)."]}}